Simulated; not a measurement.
{"film": "phosphosilicate glass with one P to eight Si", "gas": "Xe", "method": "Plane-wave PAW DFT in VASP 6.6.1, at Γ, in fixed periodic cells with one neutral molecule or atom of the gas. The learned potential PET-MAD-S 1.6, with D3, proposed the sites and paths, and chose the optimiser's steps. Any structure here was then relaxed on r²SCAN+rVV10's own forces, with a cutoff of 400 eV and VASP's standard PAW datasets for most non-metals. Those settings also gave the vibrations, and leave multiple bonds such as N₂'s about 1% too long. Energies are single points at those structures, with more accurate datasets and a cutoff of 600 eV, in r²SCAN+rVV10, rev-vdW-DF2, PBE0-D3(BJ) and r²SCAN. The last lacks long-range dispersion, and any of them may prefer another site or path than the first's. Spin is assumed to be absent. Energies have no zero-point or thermal term, unless they say so.", "cells": "The film is modelled by 5 periodic cells, with no surface, which were chosen from 12 for a low energy and a wide gap. Each was built from chosen groups, with no dangling bond, by Wooten, Winer and Weaire's bond switching on our own rough springs, at a chosen 2.2 g/cm³, so its chemistry is assumed, and a deposited film has more defects. The learned potential PET-MAD-S 1.6 then relaxed each, with or without a brief anneal, and kept whichever of 50 or more local disturbances lowered it, and r²SCAN+rVV10 relaxed it to zero stress. This case tried 5 of them, with their atoms relaxed again in VASP.", "check_against_measurements": "This case has no verdict of its own. r²SCAN+rVV10's medians, with zero-point energy, were compared with measurements by marks that were set beforehand. For He, Ne, H₂, O₂, Ar and N₂ in plain, melt-quenched amorphous SiO₂ they're 0.07 eV from silica glass's heats of solution on average, and five bind too strongly. That passes the mark of 0.1 eV, but is 64% of their mean size, so it shows little more than that they're small. SiO₂ of ordinary density that was built by bond switching does the same.", "known_errors": "These are in r²SCAN+rVV10, with percentages of the values' mean size. A case's cells scatter by 0.12 eV (33%) on average, as a standard deviation, so a median of five is itself rough. In cells of 22 films, nearly all of light elements, eight k-points, relaxing at the final settings, or single points in a second code (our DFT code) each moved the value by at most 0.006 eV (under 2%) on average, as did eight copies of the cell with one molecule, in the learned potential. A harder search from another seed found a site more than 0.05 eV lower in 1 of 30 cells, by 0.38 eV (57% of that one).", "film_alone": {"atoms_in_a_cell": {"Si": 32, "P": 4, "O": 74}, "density_g_per_cm3": 2.31, "median_gap_at_Γ_eV": {"r²SCAN+rVV10": 5.77, "rev-vdW-DF2": 5.05, "PBE0-D3(BJ)": 7.79, "r²SCAN": 5.9}}, "definitions": "A cell's energy of solution is that of moving one molecule or atom from the vacuum to the lowest site found in that cell, and is negative where it binds. The gas has to stay whole, with no new covalent bond, though it may bind to a metal's ion, and H₂O, NH₃, HF and H₂ to any cation. The potential relaxed it from dozens of starts in each cell, and r²SCAN+rVV10 from the lowest few of those. A real film also has rare sites that cells so small lack, which could hold the first of a gas more tightly. The gas's vibrations are harmonic, with the film held. One whose force constant is negative or under 0.05 eV/Å² is listed as soft, and is raised to that wherever it's used. The film's strain energy is that of its atoms as they stand, with the gas taken away, minus the relaxed film's. Two of the film's atoms count as bonded up to 0.33 Å beyond their covalent radii's sum, but not a metal to a metal, Si or Ge, nor two cations that only share an edge. A bond is listed as broken or made only if their distance also changes by more than 0.5 Å.", "cells_with_a_value": 5, "median_energy_of_solution_eV": {"r²SCAN+rVV10": -0.19, "rev-vdW-DF2": -0.11, "PBE0-D3(BJ)": -0.19, "r²SCAN": 0.19}, "methods_with_dispersion_agree": {"on_the_sign": true, "spread_eV": 0.08, "as_a_percent_of_r²SCAN+rVV10's": 42}, "r²SCAN+rVV10's_median_with_the_gas's_zero-point_energy_eV": -0.18, "by_cell": {"cell 1": {"energy_above_the_free_gas_eV": {"r²SCAN+rVV10": -0.19, "rev-vdW-DF2": -0.11, "PBE0-D3(BJ)": -0.19, "r²SCAN": 0.19}, "r²SCAN+rVV10": {"zero-point_energy_above_the_free_gas's_eV": 0.01, "gas's_wavenumbers_per_cm": [30, 60, 80], "nearest_contacts_Å": "Xe···O 3.21, Xe···O 3.26, Xe···O 3.33, Xe···O 3.48, Xe···O 3.52, Xe···O 3.53", "gas's_Bader_charge": 0.04, "from_its_centre_to_the_untouched_film's_nearest_atom_Å": 3.0, "film's_largest_move_Å": "O 0.24", "film's_strain_energy_eV": 0.05, "film's_bonds_changed": "none", "film's_atoms_within_4_Å_of_that_centre": "O 0.46 3.10 0.66; O -1.82 -2.13 1.66; O 2.14 -1.08 -2.31; O -1.75 2.91 -0.77; O 0.77 -2.44 2.43; O -0.17 -3.52 0.15; O -0.04 -0.42 -3.53; Si -0.52 -3.10 1.68; Si -0.33 3.63 -0.65; O 0.51 3.19 -1.93; O 3.78 -0.38 -0.41; Si 1.55 -0.14 -3.50; O -3.63 1.23 -0.04; O -0.02 2.33 3.16; O 1.89 1.41 -3.23"}}, "cell 2": {"energy_above_the_free_gas_eV": {"r²SCAN+rVV10": -0.34, "rev-vdW-DF2": -0.28, "PBE0-D3(BJ)": -0.38, "r²SCAN": 0.0}, "r²SCAN+rVV10": {"zero-point_energy_above_the_free_gas's_eV": 0.01, "gas's_wavenumbers_per_cm": [30, 40, 60], "nearest_contacts_Å": "Xe···O 3.32, Xe···O 3.41, Xe···O 3.42, Xe···O 3.65, Xe···O 3.66, Xe···O 3.67", "gas's_Bader_charge": 0.04, "from_its_centre_to_the_untouched_film's_nearest_atom_Å": 3.25, "film's_largest_move_Å": "O 0.07", "film's_strain_energy_eV": 0.01, "film's_bonds_changed": "none", "film's_atoms_within_4_Å_of_that_centre": "O -3.03 1.35 0.10; O 3.11 0.05 -1.39; O 2.33 1.36 2.11; O 2.92 -2.18 0.16; O 0.21 -2.29 -2.85; O -1.66 -3.07 -1.13; O -1.96 -2.73 1.51; O -1.88 2.52 -2.00; O 0.36 -2.53 2.73; Si -3.17 1.73 -1.48; O 0.98 -0.26 3.82; Si 3.44 -1.53 -1.23; O 2.50 3.10 0.36"}}, "cell 3": {"energy_above_the_free_gas_eV": {"r²SCAN+rVV10": -0.3, "rev-vdW-DF2": -0.25, "PBE0-D3(BJ)": -0.31, "r²SCAN": 0.09}, "r²SCAN+rVV10": {"zero-point_energy_above_the_free_gas's_eV": 0.01, "gas's_wavenumbers_per_cm": [20, 60, 70], "nearest_contacts_Å": "Xe···O 3.30, Xe···O 3.36, Xe···O 3.45, Xe···O 3.47, Xe···O 3.49, Xe···O 3.54", "gas's_Bader_charge": 0.04, "from_its_centre_to_the_untouched_film's_nearest_atom_Å": 3.23, "film's_largest_move_Å": "O 0.12", "film's_strain_energy_eV": 0.04, "film's_bonds_changed": "none", "film's_atoms_within_4_Å_of_that_centre": "O -0.88 3.15 -0.44; O -1.17 -2.98 -1.02; O 0.16 -3.30 1.01; O 0.87 2.21 2.54; O 1.34 -0.23 3.22; O -1.31 1.94 -2.66; O 1.24 -3.16 -1.15; O -0.35 -0.40 -3.59; O 2.89 -1.32 -1.87; Si 2.05 1.20 2.97; P 0.03 -3.82 -0.45; O 3.23 1.23 1.85; O -1.33 -0.22 3.71"}}, "cell 4": {"energy_above_the_free_gas_eV": {"r²SCAN+rVV10": 0.29, "rev-vdW-DF2": 0.44, "PBE0-D3(BJ)": 0.26, "r²SCAN": 0.69}, "r²SCAN+rVV10": {"zero-point_energy_above_the_free_gas's_eV": 0.01, "gas's_wavenumbers_per_cm": [40, 70, 110], "nearest_contacts_Å": "Xe···O 2.98, Xe···O 3.12, Xe···O 3.25, Xe···O 3.27, Xe···O 3.32, Xe···O 3.35", "gas's_Bader_charge": 0.05, "from_its_centre_to_the_untouched_film's_nearest_atom_Å": 2.72, "film's_largest_move_Å": "O 0.34", "film's_strain_energy_eV": 0.22, "film's_bonds_changed": "none", "film's_atoms_within_4_Å_of_that_centre": "O -2.31 1.87 0.19; O 0.80 -2.52 -1.66; O 3.21 0.22 0.48; O 2.52 -0.54 -2.01; O -3.25 -0.52 0.45; O 1.84 0.98 2.62; O -0.08 2.63 2.18; O -1.30 -3.27 -0.36; O 0.98 -3.28 0.91; Si 0.28 -3.53 -0.55; P 0.51 1.69 3.12; O -0.41 0.52 3.55; Si -1.99 3.03 -0.90; Si 3.11 1.32 1.65; Si 1.90 -1.90 -2.64; Si -3.66 1.02 0.17; Si 3.70 -0.26 -0.96; O -1.86 2.38 -2.39; O -0.73 0.26 -3.78; O 0.49 -1.94 3.31; O -0.65 3.84 -0.57"}}, "cell 5": {"energy_above_the_free_gas_eV": {"r²SCAN+rVV10": -0.1, "rev-vdW-DF2": -0.02, "PBE0-D3(BJ)": -0.12, "r²SCAN": 0.27}, "r²SCAN+rVV10": {"zero-point_energy_above_the_free_gas's_eV": 0.01, "gas's_wavenumbers_per_cm": [40, 70, 80], "nearest_contacts_Å": "Xe···O 3.25, Xe···O 3.32, Xe···O 3.33, Xe···O 3.33, Xe···O 3.36, Xe···O 3.41", "gas's_Bader_charge": 0.05, "from_its_centre_to_the_untouched_film's_nearest_atom_Å": 3.0, "film's_largest_move_Å": "O 2.55", "film's_strain_energy_eV": 0.07, "film's_bonds_changed": {"broken": {"Si–O": 1}, "made": {"Si–O": 1}}, "film's_atoms_within_4_Å_of_that_centre": "O -1.65 -2.20 1.74; O -2.00 1.83 -1.91; O 2.92 0.90 1.33; O 0.79 -2.63 -1.89; O 0.60 2.38 -2.30; O -2.30 -2.42 -0.67; O -0.58 -0.67 3.32; O 1.25 2.96 1.29; O 2.58 2.33 -0.88; Si 2.64 2.37 0.76; P -0.67 -2.19 2.95; Si -0.86 2.18 -2.99; O -1.45 -1.79 -3.02; Si 0.07 -2.21 -3.27; O 0.61 -2.85 2.74"}}}, "notes_on_the_results": {"doubts": ["At cell 5's lowest site, the film has settled 0.36 eV below its first form, even with the gas taken out, so that energy counts from the settled film."]}, "run_times": ["r²SCAN+rVV10 relaxation and vibrations of the free gas, in VASP (1 atoms): 48 s on 16 vCPUs (AMD EPYC).", "single points in r²SCAN+rVV10, then rev-vdW-DF2, then r²SCAN, then PBE0-D3(BJ), in VASP, 18 runs (1 to 111 atoms): 169 to 2,178 s each on 16 vCPUs (AMD EPYC, Intel Xeon).", "r²SCAN+rVV10 relaxation of the film alone, in VASP, 11 runs (110 atoms): 235 to 772 s each on 16 vCPUs (AMD EPYC, Intel Xeon).", "the search for sites and paths with the learned potential PET-MAD-S 1.6, 5 runs (111 atoms): 1,491 to 4,173 s each on 16 vCPUs (AMD EPYC, Intel Xeon).", "r²SCAN+rVV10 relaxation of the gas at a site, in VASP, 11 runs (111 atoms): 164 to 413 s each on 16 vCPUs (AMD EPYC, Intel Xeon).", "r²SCAN+rVV10 search for the saddle at a top, in VASP, 15 runs (111 atoms): 331 to 753 s each on 16 vCPUs (AMD EPYC, Intel Xeon).", "r²SCAN+rVV10 relaxations from both sides of the highest top, in VASP, 5 runs (111 atoms): 1,463 to 2,489 s each on 16 vCPUs (AMD EPYC, Intel Xeon).", "single points in r²SCAN+rVV10, in VASP, 10 runs (110 atoms): 261 to 360 s each on 16 vCPUs (AMD EPYC, Intel Xeon).", "r²SCAN+rVV10 vibrations of the gas in the held film, in VASP, 10 runs (111 atoms): 347 to 659 s each on 16 vCPUs (AMD EPYC, Intel Xeon)."]}